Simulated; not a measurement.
{"formula": "TiAs2O7", "space_group": "C2/c", "property": "elastic stiffness", "method": {"name": "r²SCAN, from the stresses under strains of about 1% with the atoms relaxed, at 0 K", "program": "dft", "known_error": "In our tests of r²SCAN on semiconductors and insulators without moments, the bulk modulus was typically 6% from the measured one (167 crystals), and the shear modulus 4%, mostly too high (57)."}, "notes": ["The constants are the independent ones, in Voigt's notation, with x along a and y in the plane of a and b.", "The first three moduli are a polycrystal's, as Hill's means of Reuss's and Voigt's bounds, and they give the sound speeds and the Debye temperature. The hydrostatic bulk modulus is a single crystal's, in the limit of zero pressure. The minimum conductivity is Cahill's estimate of what vibrations alone would carry in the same solid fully disordered, at high temperature, and isn't the crystal's.", "An elastically stable crystal can still have unstable vibrations.", "The remaining notes are on the crystal's structure and ground state.", "In a wide-gap oxide of Ti, V, Nb, Ta, Mo or W, the gap in r²SCAN is typically 0 to 15% below the measured edge of absorption, by our tests."], "structure": {"cell": {"a": 6.903, "b": 7.973, "c": 9.459, "beta": 103.96}, "sites": [["Ti", "4a", 0, 0, 0], ["As", "8f", 0.1945, 0.3664, 0.1988], ["O", "4e", 0, 0.4716, 0.25], ["O", "8f", 0.1059, 0.1817, 0.13], ["O", "8f", 0.1296, 0.1607, 0.6466], ["O", "8f", 0.2408, 0.0086, 0.9228]], "relaxed_in": "r²SCAN", "starting_structure": "a measured one from the Crystallography Open Database"}, "values": {"bulk_modulus_GPa": 92.0, "shear_modulus_GPa": 55.7, "young_modulus_GPa": 139, "poisson_ratio": 0.25, "elastically_stable": true, "elastic_constants_GPa": {"C11": 177, "C12": 42.5, "C13": 70.5, "C22": 140, "C23": 63.1, "C33": 197, "C44": 64.4, "C55": 73.3, "C66": 48.2, "C15": -46.0, "C25": -2.7, "C35": -3.0, "C46": 18.6}, "density_g_per_cm3": 4.07, "hydrostatic_bulk_modulus_GPa": 87.8, "bulk_modulus_bounds_GPa": [87.8, 96.3], "shear_modulus_bounds_GPa": [51.6, 59.7], "universal_anisotropy_index": 0.88, "bulk_over_shear_modulus": 1.65, "young_moduli_along_x_y_z_GPa": [121, 117, 150], "linear_compressibilities_along_x_y_z_per_TPa": [4.49, 4.99, 1.92], "longitudinal_sound_speed_km_per_s": 6.39, "transverse_sound_speed_km_per_s": 3.7, "mean_sound_speed_km_per_s": 4.1, "debye_temperature_K": 525, "minimum_lattice_thermal_conductivity_W_per_m_K": 1.4}, "ground_state": {"method": "r²SCAN", "program": "dft", "energy_above_hull_meV_per_atom": 0, "magnetic_order": "none"}, "run_times": {"this_property": ["r²SCAN relaxation in a fixed cell for the elastic constants, 9 runs (20 atoms, 72 k-points): from 11 s to 20 s (both of those: 5 steps) on 16 vCPUs (AMD EPYC), summing to 2.1 min."]}}